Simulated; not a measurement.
{"formula": "NiS2", "space_group": "Pa-3", "property": "the elastic constants, and the bulk, shear and Young's moduli", "method": {"name": "small strains, starting from the crystal as relaxed in PBEsol", "program": "our DFT code", "run_in": "PBEsol", "as_run": ["Our DFT code strained the relaxed crystal, in PBEsol."], "in_general": "The cell is strained slightly along each independent direction, its atoms are relaxed, and the elastic constants are read from the stresses, in the ground state's own method and magnetic order. The moduli are Hill's means for a dense polycrystal at 0 K. They say how a perfect crystal gives at first, and nothing of when it yields or breaks. Our DFT code, VASP or ABINIT gives the forces and stresses, and our own scripts fit the constants to them. Outside our DFT code they also relax the atoms, and they correct VASP's stress for its cutoff.", "caveats": ["The ground state's runs didn't search the filling of the open d or f shell, so a state of lower energy, perhaps with a gap, may have been missed."]}, "notes": ["Our DFT code strained the relaxed crystal, in PBEsol."], "caution": "Some of these results are doubtful; see the notes after them.", "values": {"bulk_modulus_in_GPa": 121, "shear_modulus_in_GPa": 49, "Young's_modulus_in_GPa": 130}, "structure": {"cell": {"a": 5.518}, "sites": [["Ni", "4a", 0, 0, 0], ["S", "8c", 0.3902, 0.3902, 0.3902]], "relaxed_in": "PBEsol", "starting_structure": "a measured one from the Crystallography Open Database"}, "notes_on_the_results": {"notes": ["Elastic constants in GPa (atoms relaxed under strains of about 2%, averaged over magnetic domains): C₁₁ = 171, C₁₂ = 96.3, C₄₄ = 58.9.", "A polycrystal, by Hill's mean: bulk modulus 121 GPa, shear modulus 49.2 GPa, Young's modulus 130 GPa, Poisson's ratio 0.32.", "The constants are rough, as the moments change abruptly under strain."], "on_the_method": {"caveats": ["The constants are rough, as the moments change abruptly under strain."]}}, "run_times": {"this_calculation": ["Our DFT code, PBEsol relaxation in a fixed cell for the elastic constants, 7 runs (12 atoms, 12×12×12 k-mesh, spin-polarised): from 2.5 min (3 steps) to 21 min (4 steps) on 16 vCPUs, summing to 62 min.", "Our DFT code, PBEsol relaxation in a fixed cell for the elastic constants, with its SCF unconverged (12 atoms, 12×12×12 k-mesh, spin-polarised): 9.2 min on 16 vCPUs (AMD EPYC).", "Together these used 19 vCPU-hours."]}}